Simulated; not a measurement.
{"formula": "Ce15B8N25", "space_group": "R-3c", "property": "a calculation that gave no result", "of": "relaxed structure and ground state", "method": {"name": "r²SCAN+D3", "program": "dft", "in_general": "The crystal is relaxed with density functional theory in a plane-wave PAW code, using r²SCAN+D3, with spin. That is r²SCAN, a meta-GGA functional, with the D3(BJ) correction for dispersion forces. DFT starts from a learned potential's guess (PET-MAD or PET-OMat) where that lies near the starting structure, and from the starting structure too where the guess goes far. A few collinear magnetic orders are tried wherever a moment survives, and the relaxation keeps the starting symmetry unless such an order lowers it. All this is at 0 K, for perfectly ordered crystals, without zero-point energy, spin–orbit coupling or a Hubbard U. D3 adds an attraction between pairs of atoms, whose strength goes by their elements and their numbers of neighbours. It is used with Becke–Johnson damping and without its three-body term. D4 has one, but its pair terms differ too, since they depend on charges and have other fitted numbers. In the binding between layers, chains or molecules, that difference outweighed the triples in about half of 38 crystals that we compared. For some elements the pairs' strength can change abruptly with the number of neighbours, which put steps of up to 75 meV per atom in the energies of their measured crystals as we scaled the cells. Such steps turned up with Cr, Mn, Fe, Co, Ni, Ge, Mo, Tc, Ru, Pd, In, Sn, W, Re, Tl and Pb, though seldom with some of them."}, "notes": ["Its times may leave out other runs that it had begun."], "structure": {"relaxed_in": null, "starting_structure": "a measured one from the Crystallography Open Database", "before_relaxation": {"space_group": "R-3c", "cell": {"a": 14.5, "c": 21.155}, "sites": [["Ce", "18e", 0.1494, 0, 0.25], ["Ce", "36f", 0.0018, 0.2597, 0.8373], ["Ce", "36f", 0.0161, 0.158, 0.0719], ["B", "12c", 0, 0, 0.165], ["B", "36f", 0.029, 0.469, 0.626], ["N", "6b", 0, 0, 0], ["N", "36f", 0.003, 0.207, 0.957], ["N", "36f", 0.0077, 0.4833, 0.4203], ["N", "36f", 0.0147, 0.1063, 0.8333], ["N", "36f", 0.044, 0.453, 0.821]]}}, "notes_on_the_results": {"notes": ["It was stopped before it finished."]}, "run_times": {"this_calculation": ["The learned potential PET-MAD, first guess at the structure, which DFT may not use (96 atoms): 20 s on 4 vCPUs (AMD EPYC).", "r²SCAN+D3 single point, 23 runs (96 atoms): from 2.2 min (32 k-points, light settings) to 70 min (32 k-points, spin-polarised, light settings) on 16 vCPUs, summing to 8.1 h.", "r²SCAN+D3 single point, 58 runs (96 atoms, 32 k-points, spin-polarised, light settings): 14 min to 3.5 h each on 32 vCPUs, summing to 69 h.", "r²SCAN+D3 relaxation, 3 runs (96 atoms, 50 k-points): from 10 min (8 steps) to 3.2 h (spin-polarised, 9 steps) on 16 vCPUs, summing to 4.8 h.", "r²SCAN+D3 relaxation, 2 runs (96 atoms, 50 k-points, spin-polarised): 12 h (9 steps) and 12 h (8 steps) on 32 vCPUs (Intel Xeon).", "r²SCAN+D3 single point, with its SCF unconverged, 63 runs (96 atoms, spin-polarised): from 9.5 min (32 k-points, light settings) to 3.1 h (72 k-points) on 16 vCPUs, summing to 43 h.", "r²SCAN+D3 single point, stopped by an error (96 atoms, 32 k-points, spin-polarised, light settings): 21 min on 16 vCPUs (AMD EPYC).", "r²SCAN+D3 single point, out of memory, 10 runs (96 atoms, spin-polarised): from 1 s to 5 s (both of those: 32 k-points, light settings) on 32 vCPUs (AMD EPYC), summing to 25 s.", "r²SCAN+D3 relaxation, with its SCF unconverged, 3 runs (96 atoms, 50 k-points, spin-polarised): 34 min to 1.8 h each on 16 vCPUs (Intel Xeon), summing to 3.8 h.", "r²SCAN+D3 relaxation, out of memory (96 atoms, 50 k-points, spin-polarised): 6 s on 32 vCPUs (Intel Xeon).", "Together these used 3929 vCPU-hours."]}}